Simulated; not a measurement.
{"formula": "Ba6Sn2Ge", "space_group": "P-62m", "property": "plasma frequency and Fermi velocity", "method": {"name": "r²SCAN", "program": "The DFT code and BoltzTraP2 26.3.1", "known_error": "In our tests on 28 metals, its plasma frequencies missed the measured ones by 13% in the median and were mostly too high, most of all in the magnets Fe and FeSn, at 1.7 and 2.6 times the measured."}, "notes": ["BoltzTraP2 interpolated the bands from 15810 irreducible k-points. The sums over the Fermi surface are at 300 K, without spin–orbit coupling. The plasma frequency is Drude's, unscreened. All electrons are taken to have one mean free path λ, which isn't calculated. Correlations that make electrons heavier are left out."], "caution": "Some of these results are doubtful; see the notes after them.", "structure": {"cell": {"a": 9.129, "c": 5.279}, "sites": [["Ba", "3f", 0.251, 0, 0], ["Ba", "3g", 0.5904, 0, 0.5], ["Sn", "2c", "1/3", "2/3", 0], ["Ge", "1b", 0, 0, 0.5]], "relaxed_in": "r²SCAN", "starting_structure": "a calculated one from the Alexandria database"}, "values": {"plasma_frequency_eV": 0.37, "rms_fermi_velocity_1e5_m_per_s": 4.14, "resistivity_times_mean_free_path_1e-16_ohm_m2": null, "lowest_plasma_frequency_eV": 0.29, "highest_plasma_frequency_eV": 0.5, "resistivity_times_mean_free_path_along_best_axis_1e-16_ohm_m2": 862, "resistivity_times_mean_free_path_along_worst_axis_1e-16_ohm_m2": null}, "ground_state": {"method": "r²SCAN", "program": "dft", "energy_above_hull_meV_per_atom": 35, "magnetic_order": "none"}, "notes_on_the_results": {"notes": ["The plasma frequency is 0.29 eV in the ab plane and 0.50 along c, with a root mean square of 0.37. On their own k-mesh, these sums have 0.013 states per eV and atom at the Fermi level.", "The resistivity times λ is 2300 × 10⁻¹⁶ Ω m² in the ab plane and 862 along c, with a harmonic mean of 1500. A product of over 999 isn't given as a value, since it is only rough, and the k-mesh's noise can make it far too low.", "In this method it has few carriers, whose number rests on a slight overlap of the bands, so these figures are only rough.", "The remaining notes are on the crystal's structure and ground state.", "The ground state's bands, in r²SCAN, touch or overlap only slightly, and that functional can close a real gap."]}, "run_times": {"this_property": ["r²SCAN single point with band energies (9 atoms, 96 k-points, bands at 25 k-points): 22 s on 4 vCPUs (AMD EPYC).", "r²SCAN single point with band energies, 21 runs (9 atoms, 96 k-points): from 13 s (bands at 140 k-points) to 2.8 min (bands at 2,635 k-points) on 16 vCPUs (AMD EPYC), summing to 28 min.", "BoltzTraP2, band interpolation and Boltzmann transport, 6 runs (9 atoms, 5 bands): from 2 s (140 irreducible k-points) to 41 s (2,125 irreducible k-points) on 4 vCPUs (AMD EPYC), summing to 60 s.", "BoltzTraP2, band interpolation and Boltzmann transport, 2 runs (9 atoms, 5 bands): 3.4 min (5,796 irreducible k-points) and 34 min (15,810 irreducible k-points) on 32 vCPUs (AMD EPYC).", "Together these used 27 vCPU-hours."]}}